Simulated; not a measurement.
{"formula": "HfPd4Au3", "space_group": "I4/mmm", "property": "relaxed structure and formation energy", "method": {"name": "r²SCAN", "program": "dft", "known_error": "On alloys and other crystals with few anions or none in our tests, it missed measured formation enthalpies by 0.05 eV per atom and volumes by 1.5% on average. Its competing phases and elements may have used any of our builds. Put on one zero, their energies agreed within 0.13 meV per atom in nine of ten, but about one magnetic run in fifty ended in another state."}, "notes": ["A learned potential took the relaxation's first steps, and DFT finished it. No distortion of lower symmetry was looked for, except any that an order of spins or orbitals brings, so the crystal may be unstable against one.", "The values with spin–orbit coupling rest on a further run, with no atom moved. All the others leave it out.", "The hull is built from a list of measured and predicted phases of these elements, in the same method. Most of those were relaxed by a learned potential and then loosely by DFT, which in a few left the potential's cell as it was.", "In our tests the cohesive energies of 22 transition metals missed by 0.4 eV per atom on average, and a compound carries its elements' errors in proportion.", "The states at the Fermi level are averaged over about 0.1 eV.", "A label such as Au1 counts that element's sites, in the structure's order.", "The formation energy is relative to hcp Hf, fcc Pd (ferromagnetic in r²SCAN, unlike the real metal; the moments lower that metal by about 10 meV per Pd atom) and fcc Au."], "structure": {"cell": {"a": 4.099, "c": 15.607}, "sites": [["Hf", "2a", 0, 0, 0], ["Pd", "8g", 0, 0.5, 0.1212], ["Au", "2b", 0, 0, 0.5], ["Au", "4e", 0, 0, 0.2539]], "relaxed_in": "r²SCAN", "before_relaxation": {"source": "a calculated one from the Alexandria database", "space_group": "I4/mmm", "cell": {"a": 4.122, "c": 15.847}, "sites": [["Hf", "2a", 0, 0, 0], ["Pd", "8g", 0, 0.5, 0.1209], ["Au", "2b", 0, 0, 0.5], ["Au", "4e", 0, 0, 0.2536]]}}, "values": {"formation_energy_eV_per_atom": -0.478, "energy_above_hull_meV_per_atom": 35, "cohesive_energy_eV_per_atom": 4.61, "band_gap_eV": 0.0, "states_at_fermi_level_per_eV_per_atom": 0.46, "unenhanced_sommerfeld_coefficient_mJ_per_K2_per_mol_of_atoms": 1.08, "density_g_per_cm3": 15.13, "volume_Å3_per_atom": 16.39, "magnetic_order": "none", "formation_energy_with_spin_orbit_eV_per_atom": -0.484, "band_gap_with_spin_orbit_eV": 0.0, "states_at_fermi_level_with_spin_orbit_per_eV_per_atom": 0.47, "dimensions_of_bonding": 3, "is_polar": false, "nearest_neighbours_Å": {"Hf–Pd": 2.79, "Pd–Au": 2.79}, "neighbours": {"Hf": "8 Pd at 2.79 Å and 4 Au at 2.90 Å [cuboctahedron]", "Pd": "2 Hf at 2.79 Å, 6 Au (2 at 2.79, 2 at 2.83 and 2 at 2.91 Å) and 4 Pd at 2.90 Å [cuboctahedron]", "Au1": "8 Pd at 2.79 Å and 4 Hf at 2.90 Å [cuboctahedron]", "Au2": "8 Pd (4 at 2.83 and 4 at 2.91 Å) and 4 Au at 2.90 Å [cuboctahedron]"}, "lowest_mixture_of_other_formulas": [{"formula": "HfPd6Au5", "space_group": "Cmmm", "share_of_atoms": 0.5, "formation_energy_eV_per_atom": -0.389, "structure_is_from": "Alexandria"}, {"formula": "HfPd3Au2", "space_group": "Cmmm", "share_of_atoms": 0.5, "formation_energy_eV_per_atom": -0.599, "structure_is_by_analogy": true}], "energy_above_that_mixture_meV_per_atom": 16}, "notes_on_the_results": {"notes": ["The crystal lies 35 meV per atom above another structure of this formula, one built by analogy with a form of Li₃HfPd₄, in space group P4/mmm. That structure has a formation energy of −0.512 eV per atom and 16.3 Å³ per atom, and is listed with 8 atoms in its primitive cell. On its own mesh of k-points, that structure's gap is zero in r²SCAN.", "No lower state came from starting with parallel spins."]}, "run_times": {"relaxation_and_ground_state": ["The learned potential PET-MAD, first guess at the structure, which DFT may not use (8 atoms): 11 s on 4 vCPUs (AMD EPYC).", "r²SCAN single point, 5 runs (8 atoms): from 8 s (243 k-points, light settings) to 29 s (800 k-points) on 4 vCPUs (Intel Xeon), summing to 79 s.", "r²SCAN relaxation (8 atoms, 400 k-points, 5 steps): 30 s on 4 vCPUs (Intel Xeon).", "r²SCAN single point with band energies (8 atoms, 400 k-points, bands at 172 k-points): 43 s on 4 vCPUs (Intel Xeon).", "r²SCAN single point with density of states (8 atoms, 147 k-points, 1,176-point k-mesh for the density of states): 22 s on 4 vCPUs (Intel Xeon).", "r²SCAN+SOC single point with density of states (8 atoms, 147 k-points, 1,176-point k-mesh for the density of states): 25 s on 16 vCPUs (Intel Xeon).", "Together these used 19 vCPU-minutes."]}}